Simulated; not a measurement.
{"film": "hydrogenated amorphous silicon nitride (SiN:H) with 20% H", "guest": "Mn", "charge": "+1", "method": "Plane-wave PAW DFT in our DFT code, at Γ, in fixed periodic cells with one added atom of the guest. Many starts were proposed by a learned potential, and r²SCAN found every structure here, with a cutoff of 330 eV, coarse grids and a held total spin. Energies are single points at those structures, with a free spin and the program's search for lower electronic states, in r²SCAN, r²SCAN+rVV10 and PBEsol at 570 eV, and in HSE06 and DD-PBE0 at 510 eV. (The cutoffs are smooth, and the program's warnings quote their upper ends, 10% higher.) Another method may prefer another site, spin or path than r²SCAN's. DD-PBE0 is PBE0 with 1/ε∞ of exact exchange, here 0.28. A full shell with a wide gap was tested for a magnetic state only in r²SCAN. There is no spin–orbit coupling, and no thermal or zero-point term. A cell's highest filled and lowest empty Kohn–Sham levels are given where they lie at the guest, shifted for its images, which can put them outside the gap.", "cells": "The film is modelled by 5 periodic cells, with no surface, which were chosen from 12 for a low energy and a wide gap. Each was built from chosen groups, with no dangling bond, by Wooten, Winer and Weaire's bond switching on our own rough springs, at a chosen 2.5 g/cm³, so its chemistry is assumed, and a deposited film has more defects. The learned potential PET-MAD-S 1.6 then relaxed each, with or without a brief anneal, and kept whichever of 40 or more local disturbances lowered it, and r²SCAN+rVV10 relaxed it to zero stress. This record uses 4 of them. Once relaxed, the fourth has one twofold N.", "check_against_measurements": "This has only loose comparisons. r²SCAN's barrier of Cu⁺ is 31% over a tracer's 1.1 eV in a CVD nitride with 16% H (Gupta et al., Appl. Phys. Lett., 1992, where the charge is our assumption). Na⁺'s is nine times a fit to flat-band shifts, whose prefactor is too low for a hop in the bulk. In the method's main check, which it missed, singly charged ions' barriers in SiO₂ and As₂Se₃ were about a quarter too low.", "known_errors": "Cells' barriers scatter by a median 21% of their mean. A missed chain leaves a barrier too high, and a missed site too low. Searched twice as hard from another seed, 11 barriers under 2.8 eV moved by a mean of 7% (37% at worst). Higher ones are usually too high: 11 moved by a mean of 12% (39% at worst), mostly downwards. The RPA, at r²SCAN's structures, differed from 113 full shells' barriers by a mean of 4%, and VASP's r²SCAN from 14 barriers by 1%. In cells four times as large, 9 barriers at charge +1 moved by a mean of 1.4%, and 3 other saddles weren't found again. Real films have rarer and deeper traps, and other defects, than a few small cells do.", "film_alone": {"atoms_in_a_cell": {"Si": 44, "N": 62, "H": 26}, "density_g_per_cm3": 2.55, "r²SCAN_permittivity_at_Γ_as_a_median_of_three_cells": {"static": 6.71, "optical": 3.53}, "gap_at_Γ_eV": {"r²SCAN": 4.3, "r²SCAN+rVV10": 4.19, "PBEsol": 3.71, "HSE06": 5.17, "DD-PBE0": 6.19}, "flaws_summed_over_these_cells": {"N with 4 bonds": 1, "N with 2 bonds": 1}}, "definitions": "A cell's barrier is the highest top on the lowest chain of hops found that takes the guest from its lowest site to a site at least 10 Å away, and counts from the lowest site. The search, in r²SCAN, pulled the guest from the low sites in many directions, ran elastic bands between some of them, converged the saddles that mattered, and relaxed to both sides of each. The other methods were run only at the first site and r²SCAN's one or two highest tops, so they can miss their own highest. It's that atom's own barrier, with no field and no other defect. The charge is the whole cell's, and the barrier has no correction for its images. The film's strain energy is that of its atoms as they stand, with the guest taken away, over the untouched film. Its lasting change compares the last site with the first, each emptied and relaxed. Two of the film's atoms count as bonded up to 0.33 Å over their covalent radii's sum, unless both are Si, Ge, B or P and they share two or more N, O or C neighbours. A bond is listed as broken or made only if their distance also changes by over 0.5 Å, and a metal's contacts with metals, Si or Ge aren't listed.", "this_charge's_mean_energy_over_the_stablest_at_mid-gap_eV": {"HSE06": 1.21}, "methods_spread_percent_of_r²SCAN's": 11, "methods_agree_on_the_cells'_order": true, "rates": {"about": "log₁₀ of the rate a second of such a move, from each method's mean barrier, with an assumed prefactor of 10¹³ a second, no field, and the film and the charge unchanged. An error of 0.2 eV is 1.5 powers of ten at 400 °C.", "100 °C": {"r²SCAN": -15.5, "r²SCAN+rVV10": -15.8, "PBEsol": -15.2, "HSE06": -12.8, "DD-PBE0": -12.5, "r²SCAN's_slowest_and_fastest_cells": [-22.6, -8.5]}, "400 °C": {"r²SCAN": -2.8, "r²SCAN+rVV10": -2.9, "PBEsol": -2.6, "HSE06": -1.3, "DD-PBE0": -1.2, "r²SCAN's_slowest_and_fastest_cells": [-6.7, 1.1]}}, "by_cell": {"cell 1": {"search": "12 paths that a learned potential proposed, 303 pulls (11 of them drawing together atoms of the film that had lost a bond) and 22 bands met 152 sites and 49 converged saddles, in 13,586 force calls, of which the last 4,004 gained little or nothing.", "r²SCAN": {"lowest_site": {"film's_bonds_changed": {"broken": {"N–H": 1}}, "neighbours_Å": "H 1.59, N 1.88, N 2.02, N 2.28, N 2.46, N 2.65", "guest's_Bader_charge_e": 1.45, "cell's_moment_μB": 4.0, "guest's_Hirshfeld_moment_μB": 3.64, "highest_filled_level": {"over_the_film's_valence_edge_eV": -0.39, "share_on_the_guest": 0.28}, "lowest_empty_level": {"over_the_film's_valence_edge_eV": 2.21, "share_on_the_guest": 0.4}, "film's_strain_energy_eV": 5.58}, "highest_top": {"distance_from_the_lowest_site_Å": 1.2, "film's_bonds_changed_since_then": "none", "guest's_Bader_charge_e": 1.06, "cell's_moment_μB": 4.0, "guest's_Hirshfeld_moment_μB": 3.78, "highest_filled_level": {"over_the_film's_valence_edge_eV": 1.28, "share_on_the_guest": 0.45}, "lowest_empty_level": {"over_the_film's_valence_edge_eV": 2.99, "share_on_the_guest": 0.57}, "film's_strain_energy_eV": 2.28, "atoms_within_3.6_Å_of_the_guest_xyz": "H 0.75 1.37 0.32; N 1.69 0.55 0.92; N -0.59 -0.91 -1.91; N -1.67 1.26 -0.85; Si -2.49 0.34 0.51; N -1.45 0.90 1.92; N 1.93 0.20 -1.87; Si 2.77 0.00 -0.27; H -1.05 -1.80 -2.03; Si -1.68 0.37 -2.35; N -2.72 -1.21 -0.25; Si 0.97 -1.05 -2.62; Si 1.83 0.93 2.61; Si -1.31 2.76 1.58; N 0.12 3.39 0.75; N 0.80 -0.24 3.39"}, "hops": [{"top_eV": 2.09, "next_site_eV": 1.08, "guest_moves_Å": 1.6, "film's_largest_move_Å": 2.3}, {"top_eV": 1.53, "top_is": "the highest point of a pull or a band, as no saddle converged", "next_site_eV": 0.9, "neighbours_there_Å": "N 2.07, N 2.18, N 2.18", "guest_moves_Å": 5.3, "film's_largest_move_Å": 1.3, "lesser_sites_passed": 2}, {"top_eV": 1.59, "neighbours_at_the_top_Å": "N 2.34, N 2.42, Si 2.50", "next_site_eV": 0.82, "neighbours_there_Å": "H 1.75, N 2.44, N 2.47, N 2.48", "guest_moves_Å": 3.2, "film's_largest_move_Å": 1.6}, {"top_eV": 1.4, "neighbours_at_the_top_Å": "H 1.61, N 1.78, Si 2.44", "next_site_eV": 0.96, "neighbours_there_Å": "N 1.91, H 1.94, N 2.15, Si 2.29", "guest_moves_Å": 2.7, "film's_largest_move_Å": 1.0, "lesser_sites_passed": 1}, {"top_eV": 1.48, "neighbours_at_the_top_Å": "H 1.84, N 1.96, N 2.61, Si 2.63", "next_site_eV": 0.93, "neighbours_there_Å": "H 1.69, N 2.16, N 2.63", "guest_moves_Å": 1.9, "film's_largest_move_Å": 1.0}, {"top_eV": 1.43, "neighbours_at_the_top_Å": "N 2.13", "next_site_eV": 1.03, "neighbours_there_Å": "N 2.07, N 2.13", "guest_moves_Å": 3.5, "film's_largest_move_Å": 1.2, "lesser_sites_passed": 1}], "film's_bonds_changed_at_the_end": {"made": {"N–H": 1}}, "lasting_change_in_the_film_eV": 0.0}}, "cell 2": {"search": "6 paths that a learned potential proposed, 185 pulls (3 of them drawing together atoms of the film that had lost a bond) and 20 bands met 97 sites and 21 converged saddles, in 7,640 force calls, of which the last 3,801 gained little or nothing.", "r²SCAN": {"lowest_site": {"film's_bonds_changed": {"broken": {"N–H": 1}}, "neighbours_Å": "H 1.60, N 1.90, N 2.16, N 2.21, N 2.35", "guest's_Bader_charge_e": 1.47, "cell's_moment_μB": 4.0, "guest's_Hirshfeld_moment_μB": 3.75, "highest_filled_level": {"over_the_film's_valence_edge_eV": -0.28, "share_on_the_guest": 0.23}, "lowest_empty_level": {"over_the_film's_valence_edge_eV": 1.84, "share_on_the_guest": 0.43}, "film's_strain_energy_eV": 5.49}, "highest_top": {"distance_from_the_lowest_site_Å": 1.2, "film's_bonds_changed_since_then": {"made": {"N–H": 1}}, "neighbours_Å": "H 2.09, N 2.11, N 2.18, H 2.20", "guest's_Bader_charge_e": 0.88, "cell's_moment_μB": 4.0, "guest's_Hirshfeld_moment_μB": 3.98, "highest_filled_level": {"over_the_film's_valence_edge_eV": 1.85, "share_on_the_guest": 0.51}, "lowest_empty_level": {"over_the_film's_valence_edge_eV": 2.98, "share_on_the_guest": 0.67}, "film's_strain_energy_eV": 0.8}, "hops": [{"top_eV": 1.59, "neighbours_at_the_top_Å": "H 2.09, N 2.11, N 2.18, H 2.20", "next_site_eV": 0.92, "guest_moves_Å": 4.3, "film's_largest_move_Å": 1.7, "lesser_sites_passed": 3}, {"top_eV": 1.52, "neighbours_at_the_top_Å": "H 1.76, N 2.22, N 2.31, N 2.39, N 2.53", "next_site_eV": 0.57, "neighbours_there_Å": "N 2.01, N 2.13, N 2.16", "guest_moves_Å": 2.4, "film's_largest_move_Å": 2.0, "lesser_sites_passed": 2}, {"top_eV": 1.37, "next_site_eV": 0.69, "neighbours_there_Å": "N 1.95, N 2.29, N 2.53", "guest_moves_Å": 2.9, "film's_largest_move_Å": 1.8, "lesser_sites_passed": 1}, {"top_eV": 1.4, "neighbours_at_the_top_Å": "N 2.15, N 2.24, N 2.29, N 2.38", "next_site_eV": 0.93, "neighbours_there_Å": "H 2.00, H 2.01, N 2.05, N 2.47", "guest_moves_Å": 3.3, "film's_largest_move_Å": 1.7, "lesser_sites_passed": 3}, {"top_eV": 1.3, "next_site_eV": 0.26, "neighbours_there_Å": "N 2.06, N 2.31, N 2.32, Si 2.45", "guest_moves_Å": 4.0, "film's_largest_move_Å": 1.6, "lesser_sites_passed": 2}, {"top_eV": 1.17, "neighbours_at_the_top_Å": "N 1.89, N 2.17, Si 2.36, N 2.48", "next_site_eV": 0.71, "neighbours_there_Å": "N 2.10, N 2.28, N 2.42, N 2.65", "guest_moves_Å": 2.0, "film's_largest_move_Å": 2.1, "lesser_sites_passed": 1}], "film's_bonds_changed_at_the_end": {"made": {"N–H": 1}}, "lasting_change_in_the_film_eV": 0.0}}, "cell 4": {"search": "12 paths that a learned potential proposed, 145 pulls (7 of them drawing together atoms of the film that had lost a bond) and 13 bands met 109 sites and 30 converged saddles, in 9,460 force calls, of which the last 4,088 gained little or nothing.", "r²SCAN": {"lowest_site": {"film's_bonds_changed": {"broken": {"N–H": 1}}, "neighbours_Å": "H 1.57, N 1.90, N 1.91, N 2.52", "guest's_Bader_charge_e": 1.4, "cell's_moment_μB": 4.0, "guest's_Hirshfeld_moment_μB": 3.77, "lowest_empty_level": {"over_the_film's_valence_edge_eV": 1.98, "share_on_the_guest": 0.77}, "film's_strain_energy_eV": 5.54, "atoms_within_3.6_Å_of_the_guest_xyz": "H -1.48 -0.49 0.21; N 0.77 -1.74 -0.02; N -0.45 1.84 -0.18; N 2.22 1.19 0.07; Si 1.08 2.43 -0.70; N 0.82 0.01 -2.67; H -2.39 -0.01 -1.55; Si 2.09 -1.84 1.11; Si 2.21 1.10 1.83; N 2.05 -0.57 2.23; Si 0.63 -2.91 -1.24; Si -0.71 -0.77 -3.05; H 1.10 1.89 2.38; Si -1.86 2.67 0.31; N -2.17 -0.02 -2.54; Si 2.26 -0.94 -2.62"}, "highest_top": {"distance_from_the_lowest_site_Å": 4.6, "film's_bonds_changed_since_then": {"broken": {"Si–N": 1}, "made": {"Si–N": 1, "N–H": 1}}, "guest's_Bader_charge_e": 1.09, "cell's_moment_μB": 4.0, "guest's_Hirshfeld_moment_μB": 3.77, "highest_filled_level": {"over_the_film's_valence_edge_eV": 0.43, "share_on_the_guest": 0.32}, "lowest_empty_level": {"over_the_film's_valence_edge_eV": 2.28, "share_on_the_guest": 0.69}, "film's_strain_energy_eV": 3.73, "atoms_within_3.6_Å_of_the_guest_xyz": "N -0.86 -1.71 -0.40; N -0.11 0.34 -2.01; N 1.23 1.72 0.09; Si -0.29 -1.08 1.99; H 2.10 1.24 -0.16; Si -0.53 -1.44 -2.05; N 1.31 -0.24 2.20; Si 1.12 1.50 1.81; H -0.24 1.87 2.24; H -2.84 0.22 -0.84; Si -1.50 1.29 -2.49; Si 1.37 1.11 -2.65; H 2.52 -1.99 0.31; N -1.99 -0.82 2.62; N -2.87 0.97 -1.54; N 2.63 0.01 -2.15; Si -2.28 -2.58 -0.10; N 0.94 -2.22 -2.47; H 3.26 0.22 -1.40"}, "hops": [{"top_eV": 1.07, "neighbours_at_the_top_Å": "H 1.63, N 1.94", "next_site_eV": 0.31, "neighbours_there_Å": "N 1.91, N 2.07, Si 2.87", "guest_moves_Å": 0.4, "film's_largest_move_Å": 2.7}, {"top_eV": 1.34, "neighbours_at_the_top_Å": "H 1.64, N 2.24, N 2.25, N 2.50", "next_site_eV": 1.05, "neighbours_there_Å": "H 1.72, N 2.20, N 2.24", "guest_moves_Å": 4.2, "film's_largest_move_Å": 1.7, "lesser_sites_passed": 1}, {"top_eV": 2.11, "next_site_eV": 1.58, "neighbours_there_Å": "N 2.18, N 2.23, H 2.28, N 2.45, Si 2.61", "guest_moves_Å": 3.6, "film's_largest_move_Å": 1.3, "lesser_sites_passed": 3}, {"top_eV": 1.82, "neighbours_at_the_top_Å": "N 2.08, N 2.15, Si 2.41, N 2.63", "next_site_eV": 1.19, "guest_moves_Å": 2.8, "film's_largest_move_Å": 1.7, "lesser_sites_passed": 1}, {"top_eV": 1.67, "neighbours_at_the_top_Å": "N 2.04, N 2.10, Si 2.53", "next_site_eV": 0.62, "neighbours_there_Å": "N 1.96, N 1.97, Si 2.36", "guest_moves_Å": 2.1, "film's_largest_move_Å": 2.3, "lesser_sites_passed": 3}, {"top_eV": 0.84, "neighbours_at_the_top_Å": "N 1.98, N 2.07", "next_site_eV": 0.68, "neighbours_there_Å": "N 2.03, N 2.28", "guest_moves_Å": 0.9, "film's_largest_move_Å": 1.0}], "film's_bonds_changed_at_the_end": {"made": {"N–H": 1}}, "lasting_change_in_the_film_eV": 0.0}}}, "doubts": ["Some of these results are doubtful; see the notes after them."], "notes_on_the_results": {"doubts": ["At the highest top in cell 3, in PBEsol, an electron lies in the film, away from the guest.", "At the lowest site in cell 4, the guest binds to or undoes a flaw of the cell's own (N with 2 bonds), which may hold some of the charge, and may be rarer in a real film."]}, "run_times": ["further relaxations at one charge, in r²SCAN at the searches' cutoff, in our DFT code, 4 runs (133 atoms): 104 to 119 s each on one H100.", "a stretch of the search for hops, in r²SCAN at the searches' cutoff, in our DFT code, 8 runs (133 atoms): 663 to 1,341 s each on one H100.", "searches for saddles and their ends with a learned potential, and not DFT, 6 runs (133 atoms): 257 to 484 s each on one shared H100.", "saddles from proposed paths, in r²SCAN at the searches' cutoff, in our DFT code, 3 runs (133 atoms): 209 to 572 s each on one H100.", "bands that could complete a lower chain, in r²SCAN at the searches' cutoff, in our DFT code, 3 runs (133 atoms): 68 to 184 s each on one H100.", "single points in r²SCAN, with the search for lower states, in our DFT code, 13 runs (132 to 133 atoms): 108 to 863 s each on 8 vCPUs (AMD EPYC 9755, Intel Xeon 6975P-C, Intel Xeon Platinum 8488C).", "single points in r²SCAN, then r²SCAN+rVV10, then PBEsol, with the search for lower states, in our DFT code, 10 runs (133 atoms): 145 to 471 s each on 8 vCPUs (AMD EPYC 9755).", "single points in HSE06, then DD-PBE0, with the search for lower states, in our DFT code, 9 runs (133 atoms): 25 to 47 s each on one H100.", "relaxations of the film with the guest taken out, in r²SCAN at the searches' cutoff, in our DFT code, 4 runs (132 atoms): 142 to 222 s each on 4 vCPUs (AMD EPYC 9755).", "single points in HSE06, then DD-PBE0, with the search for lower states, in our DFT code (133 atoms): 743 s on 16 vCPUs (AMD EPYC 9755)."]}